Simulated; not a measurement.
{"material": "amorphous Al₂O₃", "defect": "interstitial Ti", "method": "These results are calculated by density functional theory, in the hybrid HSE06 unless a key names another functional. The film is modelled by 6 periodic cells, with no surface, which were chosen from 8 for a low energy and a wide gap. First the learned potential PET-MAD-S 1.6 quenched them from the melt at about 60 K/ps, with springs to keep hot anions from pairing. r²SCAN then aged each by keeping whichever of over 100 local disturbances lowered it, and r²SCAN+rVV10 relaxed it to zero stress. Plain r²SCAN then relaxed its atoms once more. Each site is a random hollow of a cell. The film only relaxes about the defect, and isn't melted or annealed with it, so an impurity that was there during growth may be bonded otherwise. The search can move the defect by a bond or more, and to another place at each charge. Our plane-wave PAW DFT code relaxed each charge at fixed volume and spin, first in r²SCAN (500 eV) from distorted starts and from the neighbouring charges' structures, and then in HSE06 (450 eV) from the best of those, at the k-point (¼, ¼, ¼), with Γ too for the band edges. Spin–orbit coupling and zero-point motion are left out. Charged cells have Kumagai and Oba's correction, and vertical levels that of Gake et al., both in our own code, with the film's dielectric constants from perturbation theory in r²SCAN, at Γ in one to three of its cells.", "known_error": "In our tests, mostly on vacancies, H and main-group guests in oxides and nitrides, a site's thermodynamic level in HSE06 moved by 0.05 eV in VASP at the same structures (root mean square), by 0.2 in a cell four times as large, and by 0.2 with 60% more starts, which moved a mean of six sites by 0.1. Most hardly moved, and a few by 1 eV or more. Those starts moved HSE06's vertical levels by 0.4 eV, and formation energies in both HSE06 and r²SCAN by 0.2, apart from two sites in Si₃N₄. Where we compared them, HSE06's gaps of such cells lay from about 1.5 eV under measured ones (SiO₂ and AlN) to about 1 over (Nb₂O₅), so whether a level near an edge is in a real film's gap isn't settled.", "check_against_measurements": "In HSE06, eleven vertical levels in amorphous oxides were 0.9 eV from measured absorption, photoemission and detrapping energies (root mean square), which misses our bar of 0.6, though an absorption also has the attraction that these leave out. The error in a change was 1.2 eV, against 2.1 for predicting none. HSE06's thermodynamic levels in two silicate glasses failed against redox potentials in melts: under 80% of pairs were in order, and changes were worse than predicting none. A melt compensates each charge and these cells don't, and the errors follow the defect's charge, by about 1 eV for each unit.", "definitions": "A level is the Fermi level at which two relaxed charges are equal in energy, whatever barrier lies between them. A vertical level keeps the atoms of its first charge, and has no attraction between electron and hole. Each method's edges are its own highest filled and lowest empty levels of the same cell with nothing added. They can be tail states, and they and the film's own traps can lie on the miscoordinated atoms that a fast quench leaves. U is the level at which a charge gains an electron less that at which it loses one. It is given only at sites where every carrier is on or beside the defect, and the spin on the Ti changes in both steps with no bond between anions made or broken, so its mean needn't be the difference of the mean levels. A carrier counts as spread if under about half of it lies in a sphere of 15 atoms' volume. So small a cell can't hold a shallow, hydrogen-like state. A state with no unpaired electron is spin-restricted. Each method has its own state of each charge, which is the lowest that it found, except that one with a spread carrier has to be 0.7 eV lower to count, and one with a carrier trapped elsewhere 0.5 eV. Charges that weren't tried can be lower, as the film itself can trap further carriers. A bond is any contact within 0.45 Å of the covalent radii's sum that no third atom bridges at over 80°. Formation energies have the Fermi level at the method's own valence edge, and exchange atoms with ω-Ti. They leave out what the glass itself gained, where undoing the defect shows a gain. If the Ti held all the change, its formal valence would be the charge. An atom's spin or share is that in its Voronoi cell.", "charges_tried": ["+3", "+2", "+1", "0"], "charges_left_out_as_too_large_for_the_cell": ["+4"], "site": "2 of 6", "place_angstrom": [7.17, 3.04, 6.44], "the_host_cells_atoms_by_number_of_bonds_in_r2scan": {"Al": {"4": 15, "5": 23, "6": 6}, "O": {"3": 53, "4": 13}}, "structure_before_relaxing_made_from_the_r2scan_host": {"lattice_angstrom": [[10.613, 0.201, -0.081], [0.205, 10.437, 0.081], [-0.082, 0.079, 10.507]], "positions_angstrom": {"Al1": [0.09, 1.56, 0.84], "Al2": [10.36, 4.73, 2.03], "Al3": [6.08, 9.12, 5.41], "Al4": [9.08, 7.19, 0.72], "Al5": [10.92, 10.19, 6.19], "Al6": [1.1, 4.56, 4.69], "Al7": [6.62, 8.23, 0.24], "Al8": [9.06, 8.56, 5.36], "Al9": [1.17, 6.33, 0.69], "Al10": [4.14, 3.89, 6.07], "Al11": [7.08, 5.2, 1.77], "Al12": [8.58, 2.74, 2.85], "Al13": [2.58, 0.48, 10.49], "Al14": [9.51, 4.34, 10.03], "Al15": [2.22, 7.5, 3.26], "Al16": [2.23, 0.08, 2.8], "Al17": [2.49, 2.92, 2.47], "Al18": [5.13, 1.25, 6.06], "Al19": [7.21, 7.86, 8.08], "Al20": [0.53, 5.56, 7.91], "Al21": [8.42, 10.6, 7.16], "Al22": [1.73, 3.21, 9.79], "Al23": [7.7, 0.56, 4.2], "Al24": [4.94, 3.39, 0.65], "Al25": [4.23, 6.46, 1.15], "Al26": [4.42, 6.78, 4.52], "Al27": [8.57, 10.39, 1.24], "Al28": [3.4, 0.84, 7.99], "Al29": [3.11, 9.39, 5.75], "Al30": [7.22, 7.48, 3.51], "Al31": [3.38, 5.25, 9.05], "Al32": [4.31, 8.61, 8.99], "Al33": [5.32, 0.55, 1.58], "Al34": [9.28, 2.84, 5.79], "Al35": [1.35, 7.0, 5.89], "Al36": [0.6, 8.96, 0.97], "Al37": [8.89, 1.88, 8.99], "Al38": [0.77, 8.59, 8.83], "Al39": [8.07, 4.79, 7.88], "Al40": [5.87, 0.5, 9.29], "Al41": [1.98, 2.05, 5.36], "Al42": [5.67, 2.74, 3.42], "Al43": [5.21, 6.2, 7.2], "Al44": [8.29, 5.3, 4.63], "O45": [8.32, 8.74, 7.01], "O46": [2.55, 9.13, 3.89], "O47": [5.61, 7.96, 4.1], "O48": [4.9, 7.86, 0.37], "O49": [7.68, 9.16, 4.2], "O50": [2.32, 1.61, 3.64], "O51": [1.3, 4.11, 2.92], "O52": [4.42, 4.56, 7.69], "O53": [2.65, 3.84, 5.13], "O54": [8.09, 3.51, 9.12], "O55": [4.93, 5.49, 5.53], "O56": [3.56, 0.18, 1.6], "O57": [6.92, 5.65, 3.52], "O58": [7.93, 7.68, 9.81], "O59": [6.89, 6.04, 7.9], "O60": [4.64, 10.19, 5.4], "O61": [0.76, 0.08, 1.77], "O62": [8.58, 7.0, 4.72], "O63": [9.1, 1.82, 7.19], "O64": [3.36, 1.94, 6.51], "O65": [9.35, 4.43, 3.54], "O66": [6.83, 9.94, 0.89], "O67": [7.57, 0.63, 8.7], "O68": [8.4, 4.39, 6.17], "O69": [5.33, 2.82, 5.15], "O70": [6.1, 9.01, 8.99], "O71": [10.71, 7.76, 10.08], "O72": [4.14, 6.87, 8.51], "O73": [3.13, 7.54, 5.64], "O74": [3.75, 6.57, 2.88], "O75": [10.49, 2.8, 9.6], "O76": [10.85, 8.54, 5.49], "O77": [1.85, 2.16, 0.93], "O78": [9.48, 8.92, 1.32], "O79": [8.15, 2.31, 4.53], "O80": [1.4, 6.33, 4.22], "O81": [1.78, 4.55, 8.55], "O82": [2.77, 6.14, 10.64], "O83": [0.5, 5.4, 6.19], "O84": [0.35, 2.83, 5.37], "O85": [1.73, 7.82, 1.67], "O86": [5.88, 7.9, 6.69], "O87": [1.59, 0.27, 5.76], "O88": [7.36, 7.29, 1.71], "O89": [10.36, 6.49, 1.81], "O90": [0.6, 4.6, 0.35], "O91": [8.48, 0.91, 2.59], "O92": [5.16, 1.19, 7.84], "O93": [9.6, 5.42, 8.55], "O94": [9.32, 0.88, 0.03], "O95": [9.36, 10.47, 5.44], "O96": [4.26, 3.12, 2.33], "O97": [1.21, 7.22, 7.77], "O98": [6.96, 3.41, 2.33], "O99": [9.81, 3.02, 1.61], "O100": [6.74, 0.37, 5.86], "O101": [2.28, 1.61, 9.1], "O102": [5.49, 5.13, 0.93], "O103": [5.94, 1.0, 3.18], "O104": [5.6, 1.76, 0.26], "O105": [8.56, 5.19, 0.74], "O106": [3.3, 9.5, 7.62], "O107": [3.5, 3.78, 10.14], "O108": [4.25, 10.33, 9.73], "O109": [1.6, 9.6, 10.1], "O110": [10.49, 9.99, 7.86], "Ti111": [7.17, 3.04, 6.44]}}, "gap_in_hse06_ev": 5.55, "gap_in_r2scan_ev": 4.45, "levels": [{"charges": "+3/+2", "above_valence_edge_in_hse06_ev": 2.77, "below_conduction_edge_in_hse06_ev": 2.78, "above_valence_edge_in_r2scan_ev": 1.91}, {"charges": "+2/+1", "above_valence_edge_in_hse06_ev": 4.22, "below_conduction_edge_in_hse06_ev": 1.33, "above_valence_edge_in_r2scan_ev": 3.2}, {"charges": "+1/0", "above_valence_edge_in_hse06_ev": 4.85, "below_conduction_edge_in_hse06_ev": 0.71, "above_valence_edge_in_r2scan_ev": 3.99}], "vertical_levels": [{"from_charge": "+3", "to_charge": "+2", "above_valence_edge_in_hse06_ev": 4.28, "below_conduction_edge_in_hse06_ev": 1.27}, {"from_charge": "+2", "to_charge": "+3", "above_valence_edge_in_hse06_ev": 1.31, "below_conduction_edge_in_hse06_ev": 4.24}, {"from_charge": "+1", "to_charge": "+2", "above_valence_edge_in_hse06_ev": 2.6, "below_conduction_edge_in_hse06_ev": 2.96}, {"from_charge": "0", "to_charge": "+1", "above_valence_edge_in_hse06_ev": 3.12, "below_conduction_edge_in_hse06_ev": 2.44}], "u_by_charge_in_hse06_ev": {"+2": 1.44, "+1": 0.63}, "states_in_hse06": [{"charge": "+3", "unpaired_electrons": 1, "carriers": "on or beside the defect", "lowest_of_the_charges_tried_at_fermi_levels": "below 2.77 eV", "formation_energy_in_r2scan_ev": -6.38, "correction_included_in_hse06_ev": 2.7, "bonds_of_the_added_Ti": "O at 1.93, O at 1.98, O at 2.03, O at 2.06, O at 2.22 Å", "atoms_with_most_spin": [{"atom": "Ti111", "spin": 0.89}], "unpaired_electrons_tried_in_either_method": [1], "starts": {"HSE06": 1, "r²SCAN": 8}, "largest_force_ev_per_angstrom": 0.012, "relaxed_positions_of_atoms_that_moved_over_0.15_angstrom": {"Al11": [7.12, 5.38, 1.83], "Al22": [1.48, 3.16, 9.77], "Al24": [5.26, 3.53, 1.0], "Al31": [3.48, 5.27, 9.19], "Al40": [5.91, 0.28, 9.32], "O52": [4.75, 4.35, 7.64], "O54": [7.73, 3.45, 8.93], "O75": [10.34, 2.83, 9.53], "O81": [1.95, 4.48, 8.65], "O82": [2.8, 5.99, 10.74], "O83": [0.62, 5.33, 6.29], "O92": [5.2, 1.36, 7.97], "O93": [9.65, 5.26, 8.56], "O98": [6.83, 3.43, 2.23], "O99": [9.71, 3.08, 1.48], "O102": [5.5, 5.32, 1.16], "O107": [4.31, 3.88, 9.98], "Ti111": [5.69, 3.11, 8.87]}}, {"charge": "+2", "unpaired_electrons": 2, "carriers": "on or beside the defect", "lowest_of_the_charges_tried_at_fermi_levels": "above 2.77 eV and below 4.22 eV", "formation_energy_in_r2scan_ev": -4.46, "correction_included_in_hse06_ev": 1.35, "bonds_of_the_added_Ti": "O at 2.04, O at 2.09, O at 2.11, O at 2.29, O at 2.37 Å", "atoms_with_most_spin": [{"atom": "Ti111", "spin": 1.67}], "other_minima": [{"uncorrected_energy_over_this_in_hse06_ev": 0.32, "unpaired_electrons": 2}], "unpaired_electrons_tried_in_either_method": [0, 2], "starts": {"HSE06": 2, "r²SCAN": 13}, "largest_force_ev_per_angstrom": 0.021, "relaxed_positions_of_atoms_that_moved_over_0.15_angstrom": {"Al11": [7.12, 5.34, 1.83], "Al22": [1.53, 3.18, 9.78], "Al24": [5.21, 3.49, 0.92], "Al40": [5.91, 0.34, 9.35], "O52": [4.55, 4.49, 7.64], "O54": [7.93, 3.48, 9.07], "O92": [5.19, 1.32, 7.95], "O102": [5.51, 5.28, 1.12], "O107": [4.15, 3.85, 10.0], "Ti111": [5.67, 3.18, 8.82]}}, {"charge": "+1", "unpaired_electrons": 3, "carriers": "on or beside the defect", "lowest_of_the_charges_tried_at_fermi_levels": "above 4.22 eV and below 4.85 eV", "formation_energy_in_r2scan_ev": -1.26, "correction_included_in_hse06_ev": 0.48, "bonds_of_the_added_Ti": "O at 2.13, O at 2.19, O at 2.23, O at 2.43, Al at 2.70 Å", "atoms_with_most_spin": [{"atom": "Ti111", "spin": 2.17}, {"atom": "Al24", "spin": 0.14, "from_the_added_atom_angstrom": 2.7, "bonds": "O at 1.75, O at 1.81, O at 1.83, O at 1.87, Ti at 2.70 Å"}, {"atom": "Al39", "spin": 0.14, "from_the_added_atom_angstrom": 2.8, "bonds": "O at 1.75, O at 1.77, O at 1.78, O at 1.86 Å"}], "other_minima": [{"uncorrected_energy_over_this_in_hse06_ev": 0.13, "unpaired_electrons": 1}], "unpaired_electrons_tried_in_either_method": [1, 3], "starts": {"HSE06": 2, "r²SCAN": 17}, "largest_force_ev_per_angstrom": 0.041, "relaxed_positions_of_atoms_that_moved_over_0.15_angstrom": {"O102": [5.45, 5.23, 1.04], "Ti111": [5.89, 3.24, 8.75]}}, {"charge": "0", "unpaired_electrons": 2, "carriers": "on or beside the defect", "lowest_of_the_charges_tried_at_fermi_levels": "above 4.85 eV", "formation_energy_in_r2scan_ev": 2.73, "bonds_of_the_added_Ti": "O at 2.02, O at 2.29, O at 2.31, O at 2.46, Al at 2.60, Al at 2.73 Å", "atoms_with_most_spin": [{"atom": "Ti111", "spin": 1.62}, {"atom": "Al24", "spin": 0.17, "from_the_added_atom_angstrom": 2.7, "bonds": "O at 1.74, O at 1.83, O at 1.85, O at 1.87, Ti at 2.73 Å"}], "other_minima": [{"uncorrected_energy_over_this_in_hse06_ev": 0.18, "unpaired_electrons": 4, "carriers": "some trapped elsewhere in the film"}], "unpaired_electrons_tried_in_either_method": [0, 2, 4], "starts": {"HSE06": 3, "r²SCAN": 18}, "largest_force_ev_per_angstrom": 0.047, "relaxed_positions_of_atoms_that_moved_over_0.15_angstrom": {"Al14": [9.4, 4.2, 10.08], "Al37": [8.99, 1.72, 9.02], "Al39": [7.92, 4.72, 7.64], "Al44": [8.39, 5.36, 4.51], "O52": [4.55, 4.44, 7.76], "O54": [8.02, 3.1, 9.64], "O59": [7.0, 6.21, 7.76], "O62": [8.65, 7.07, 4.59], "O68": [8.57, 4.48, 5.99], "O93": [9.51, 5.12, 8.5], "O94": [9.48, 0.66, 0.01], "O102": [5.42, 5.23, 1.07], "Ti111": [6.17, 3.2, 8.81]}}]}